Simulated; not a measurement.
{"formula": "C9H11CdCl2NO6", "space_group": "P-1", "property": "effective masses", "method": {"name": "r²SCAN+rVV10 without spin–orbit coupling or phonons, as the bare bands' conductivity masses, averaged over each edge's carriers at 300 K", "program": "The DFT code and BoltzTraP2 26.3.1"}, "notes": ["A carrier's mass is the harmonic mean over directions.", "The distance to the next band is the least at one k-point, among the states within 0.1 eV of the edge.", "A density-of-states mass gives the effective density of states at 300 K, and can lie under the conductivity mass where a band isn't parabolic.", "Values are capped at 50 mₑ. A heavier mass is only rough, and the interpolation's noise can make it far too light.", "Coordinates of k are in the reciprocal axes of the conventional cell.", "The remaining notes are on the crystal's structure and ground state.", "In a crystal of molecules, the gap in r²SCAN+rVV10 was typically 35 to 45% narrower than by G₀W₀ in our tests."], "values": {"electron_mass_mₑ": 5.3, "electron_masses_by_direction_mₑ": {"at 25° from a": 2.7, "at 16° from c": 7.8, "at 9° from the normal to the ac plane": 17}, "electron_density_of_states_mass_mₑ": 4.8, "effective_density_of_conduction_states_at_300_K_per_cm3": 2.6e+20, "conduction_bottom_at": "zone-boundary point k = (0, 0.5, 0)", "distance_to_the_next_conduction_band_eV": 0.08, "hole_mass_mₑ": 12, "hole_masses_by_direction_mₑ": {"at 18° from the normal to the ab plane": 4.8, "at 25° from [110]": 31, "at 15° from [1−10]": "over 50"}, "hole_density_of_states_mass_mₑ": 12, "effective_density_of_valence_states_at_300_K_per_cm3": 1.1e+21, "valence_top_at": "zone-boundary point k = (0.5, 0, 0)", "distance_to_the_next_valence_band_eV": 0.0}, "structure": {"cell": {"a": 7.791, "b": 9.176, "c": 10.478, "alpha": 100.67, "beta": 102.99, "gamma": 113.54}, "sites": [["N", "2i", 0.0135, 0.3563, 0.2197], ["H", "2i", 0.002, 0.3144, 0.5353], ["H", "2i", 0.1085, 0.8907, 0.3137], ["H", "2i", 0.1505, 0.9926, 0.4896], ["H", "2i", 0.1878, 0.4861, 0.591], ["H", "2i", 0.1822, 0.2009, 0.9899], ["H", "2i", 0.2729, 0.7405, 0.1997], ["H", "2i", 0.3059, 0.2783, 0.8748], ["H", "2i", 0.3543, 0.9966, 0.4375], ["H", "2i", 0.3612, 0.4168, 0.0388], ["H", "2i", 0.3111, 0.315, 0.6427], ["H", "2i", 0.4771, 0.4186, 0.3655], ["Cd", "2i", 0.3088, 0.8433, 0.8323], ["C", "2i", 0.0537, 0.5009, 0.1933], ["C", "2i", 0.1011, 0.1661, 0.307], ["C", "2i", 0.1273, 0.4837, 0.8713], ["C", "2i", 0.164, 0.3312, 0.2807], ["C", "2i", 0.2112, -0.0049, 0.4054], ["C", "2i", 0.2463, 0.3081, 0.9547], ["C", "2i", 0.2446, 0.6252, 0.2243], ["C", "2i", 0.3611, 0.4472, 0.3174], ["C", "2i", 0.4036, 0.5985, 0.2881], ["O", "2i", 0.0726, 0.9398, 0.7309], ["O", "2i", 0.083, 0.3404, 0.8965], ["O", "2i", 0.1413, 0.371, 0.5942], ["O", "2i", 0.2521, 0.1505, 0.3754], ["O", "2i", 0.2958, 0.594, 0.8979], ["O", "2i", 0.4144, 0.2828, 0.6841], ["Cl", "2i", 0.2897, 0.7364, 0.5833], ["Cl", "2i", 0.3174, 0.9841, 0.0778]], "relaxed_in": "r²SCAN+rVV10", "starting_structure": "a measured one from the Crystallography Open Database"}, "ground_state": {"method": "r²SCAN+rVV10", "program": "dft", "energy_above_hull_meV_per_atom": 185, "magnetic_order": "none"}, "notes_on_the_results": {"notes": ["Holes, whose edge lies at the zone-boundary point k = (0.5, 0, 0): 4.80 mₑ at 18° from the normal to the ab plane, 31.4 at 25° from [110] and 110 at 15° from [1−10], with a harmonic mean of 12.0. Their density-of-states mass, with all bands and valleys, is 12.4 mₑ. At the edge's own wavevector, the next band lies 0.07 eV lower. Among the states within 0.1 eV of the edge, that vertical distance falls to zero.", "The remaining notes are on the crystal's structure and ground state.", "Its volume ends 7% smaller than in the measured structure from which it began. The calculation leaves out thermal and zero-point expansion."], "on_the_method": {"known_error": "We have no test on crystals of molecules or on bands as narrow as its electrons' and holes', whose masses depend strongly on the functional, and whose real carriers often hop as small polarons."}}, "run_times": {"this_property": ["r²SCAN+rVV10 single point with band energies, 6 runs (60 atoms, 18 k-points): from 11 s (bands at 1 k-point) to 4.9 min (bands at 320 k-points) on 16 vCPUs (Intel Xeon), summing to 10 min.", "BoltzTraP2, band interpolation and Boltzmann transport (60 atoms, 8 bands, 577 irreducible k-points): 5 s on 4 vCPUs (Intel Xeon).", "Together these used 2.8 vCPU-hours."]}}